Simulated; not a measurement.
{"material": "amorphous SiO₂/largely crystalline HfO₂ with an oxide layer of 75% Lu and 25% La", "family": "dipole layers between amorphous silica and largely crystalline hafnia", "design": {"dopant": "La", "codopant": "Lu", "share": 75}, "added_cations_1e14_per_cm2": {"La": 1.81, "Lu": 5.44}, "method": "Learned potentials made this structure. NEP89 quenched the two films, and PET-MAD relaxed them, and then, with every mass set to 25 u, melted the middle of the stack at 5000 K, held it at 3200 K for 4.5 ps, cooled it to 1400 K in 9 ps and then to 100 K, and relaxed it. r²SCAN at 500 eV (PAW, Γ point, dipole correction) then relaxed it for up to 12 steps, towards 0.12 eV/Å. Atoms tagged 0 stayed where the potentials put them, and those tagged 2 moved as one body. The undoped stacks' and crystalline oxides' values were calculated beforehand in the DFT code, with the same PAW files. A threshold shift is the vacuum step of a blank, which is the same stack with a layer of HfO₂, less this stack's.", "check_against_measurements": "This method missed its check: for six elements, differences between mean shifts were 0.32 V off, where 0.25 was allowed and predicting no change gives 0.44. That supports a large change's direction, and not its size. The other quantities are unchecked. No measured shift was compared for Lu.", "limits": "There is no silicon channel, gate metal or fixed charge, and the layer was put at the interface by hand. The potentials have no explicit long-range electrostatics. PET-MAD's energies favour large dipoles more than r²SCAN's do, so it probably exaggerates differences between layers. The slab's free faces can set its gap. The melt's height is fixed by an assumed volume for each oxide, which the added thickness mostly repeats.", "note": "This is one small glass. Its step scatters from glass to glass by 0.6 to 1.2 V, depending on the layer, so only the mean of many is a prediction. A state's shares are as the DFT code divides it among the atoms, and another division would give other shares.", "zero_of_the_shifts": "The blank only adds HfO₂ to HfO₂, which should shift nothing, yet its vacuum step lies 0.26 ± 0.05 V from that of the stack with no layer, for an unknown cause. So the zero of these shifts is unsure by about that much, and those from the blank were mostly more negative than the measured ones.", "threshold_shift_of_all_cells_V": {"mean": -0.294, "standard_error": 0.073, "cells": 128, "mean_from_the_stack_with_no_layer": -0.029}, "r2SCAN": {"vacuum_step_hafnia_less_silica_eV": -0.642, "slab_gap_eV": 3.831, "highest_filled_state_shares": {"O": 0.95, "Si": 0.0, "Hf": 0.05, "Lu": 0.0, "La": 0.0}, "lowest_empty_state_shares": {"O": 0.44, "Si": 0.01, "Hf": 0.51, "Lu": 0.02, "La": 0.02}, "threshold_shift_V": -0.697, "largest_force_left_eV_per_angstrom": 0.111, "dopants": {"La": {"effective_coordination_number": 4.91, "oxygen_bond_angstrom": 2.433, "share_of_its_oxygens_on_Si": 0.64, "share_of_its_oxygens_on_Hf": 0.55}, "Lu": {"effective_coordination_number": 5.45, "oxygen_bond_angstrom": 2.225, "share_of_its_oxygens_on_Si": 0.5, "share_of_its_oxygens_on_Hf": 0.57}}, "Si_O_Si_bridges": 37, "oxygens_on_one_Si": 22, "O_O_bonds": 0}, "structure_from_the_learned_potentials": {"cell_angstrom": [10.5, 10.5, 29.0], "elements": "O Si O O O O Si O O O Si O O O Si O O Si O Si O Si O O O Si O Si Si O Si Si O O O O Si O O O O O Si O O O O O Si Si Si Si O O O O O O O O Si O O Si Si Si O O Si O Si O Hf O O O Hf Hf Hf O O O Hf Hf O O O Hf Hf O O Hf O O O O Hf O O Hf Hf Hf O O O O O O Hf O Hf O O O O O Hf O Hf Hf O Hf O Hf O O O O O O Hf O Hf O O O O O Hf Hf O O O O Lu Lu Lu O O Lu Lu La La O O O O O O O O Lu O O", "tags": "10101111011001011011101010001011110111000010000100101010010000010110110022222221112212211212111112211222112221112121212121212121221122121211121111111111111111111111", "positions_angstrom": [[5.909, 4.071, 17.247], [9.276, 6.598, 8.718], [1.413, 0.095, 10.517], [2.996, 5.014, 5.0], [5.369, 6.702, 13.465], [3.883, 3.248, 15.758], [7.818, 6.378, 11.52], [9.383, 8.951, 12.264], [1.563, 6.036, 6.731], [7.008, 7.853, 11.43], [0.465, 1.352, 10.959], [9.256, 2.443, 7.285], [2.486, 1.594, 8.725], [3.801, 0.828, 11.107], [8.118, 1.306, 7.174], [7.042, 4.961, 11.448], [5.531, 3.111, 12.602], [5.619, 5.34, 8.272], [9.816, 10.348, 14.754], [2.889, 0.423, 9.807], [3.417, 5.825, 14.975], [3.418, 9.474, 7.255], [1.584, 2.647, 10.857], [8.483, 7.932, 8.199], [3.602, 5.209, 12.179], [4.455, 5.193, 5.703], [5.246, 6.572, 5.341], [1.819, 4.564, 6.068], [4.57, 3.153, 17.223], [4.248, 5.209, 7.361], [2.308, 3.113, 15.397], [1.136, 4.074, 10.06], [8.402, 6.441, 13.038], [8.778, 6.388, 10.228], [0.328, 7.123, 8.664], [7.058, 10.063, 12.937], [7.004, 3.457, 12.079], [2.492, 4.975, 9.927], [0.644, 3.569, 8.572], [4.739, 2.2, 7.418], [10.146, 8.079, 6.29], [4.772, 8.794, 6.679], [7.88, 9.231, 11.791], [6.522, 4.073, 7.752], [7.016, 1.912, 6.14], [3.622, 9.763, 8.857], [6.17, 6.789, 7.799], [7.818, 10.166, 10.476], [5.922, 2.996, 6.661], [5.887, 7.631, 6.426], [8.069, 1.191, 10.016], [8.675, 8.676, 6.774], [10.382, 1.583, 12.443], [8.685, 10.321, 6.822], [0.104, 4.63, 11.146], [0.257, 4.085, 5.965], [2.465, 3.141, 6.589], [5.947, 7.021, 16.378], [2.119, 8.528, 7.108], [7.323, 1.287, 8.589], [10.026, 3.853, 7.418], [3.101, 0.407, 6.522], [5.366, 3.873, 5.401], [3.748, 6.277, 13.497], [0.922, 7.451, 7.17], [2.122, 9.822, 18.077], [1.123, 3.699, 19.356], [9.201, 5.213, 7.819], [3.733, 5.835, 10.589], [5.062, 5.258, 9.792], [3.167, 1.871, 7.27], [7.318, 8.254, 5.936], [9.809, 2.198, 22.47], [8.454, 9.202, 23.93], [3.203, 5.698, 23.94], [8.454, 5.698, 23.932], [9.822, 5.697, 22.463], [7.152, 3.945, 23.569], [9.822, 9.199, 22.461], [9.782, 5.709, 20.372], [0.198, 6.109, 17.637], [1.121, 9.712, 16.822], [1.907, 7.448, 23.57], [7.159, 7.448, 23.561], [10.382, 5.501, 14.508], [8.395, 0.462, 21.98], [6.004, 2.2, 23.998], [6.663, 9.79, 15.59], [10.486, 7.326, 19.366], [3.146, 3.94, 21.989], [8.003, 5.507, 16.0], [1.899, 0.45, 23.577], [3.452, 3.603, 18.349], [1.46, 4.166, 16.351], [7.217, 1.164, 15.261], [7.187, 5.092, 19.749], [7.227, 7.699, 20.166], [0.752, 2.198, 24.0], [5.674, 3.946, 22.185], [0.05, 0.877, 16.236], [2.566, 2.398, 19.829], [4.57, 5.698, 22.468], [0.426, 3.946, 22.187], [6.014, 5.703, 23.99], [9.273, 0.855, 17.81], [3.604, 9.166, 17.785], [3.158, 7.45, 21.986], [5.673, 0.452, 22.185], [4.557, 2.2, 22.477], [4.424, 2.064, 20.358], [1.948, 5.114, 18.187], [5.564, 7.009, 19.226], [6.015, 9.197, 23.991], [6.627, 10.162, 17.457], [5.684, 7.45, 22.174], [9.759, 2.732, 15.406], [7.152, 0.451, 23.569], [8.346, 7.22, 18.603], [4.569, 9.2, 22.469], [7.024, 6.618, 14.677], [3.195, 2.201, 23.958], [3.478, 7.696, 19.454], [8.396, 3.939, 21.981], [8.847, 3.99, 19.857], [0.762, 5.702, 23.994], [3.368, 6.507, 17.755], [3.203, 9.201, 23.942], [9.647, 2.136, 20.388], [0.426, 0.452, 22.186], [3.144, 0.462, 21.991], [6.885, 5.748, 17.857], [7.062, 9.61, 20.055], [1.901, 3.945, 23.576], [8.446, 2.2, 23.949], [8.67, 3.893, 17.857], [0.436, 7.449, 22.177], [2.217, 0.807, 18.741], [8.409, 7.45, 21.976], [8.681, 0.437, 19.767], [9.886, 4.638, 16.231], [9.637, 9.032, 20.259], [0.762, 9.196, 23.993], [1.846, 6.382, 19.793], [4.933, 9.255, 14.824], [10.397, 3.863, 13.107], [8.533, 1.171, 13.618], [3.546, 2.825, 12.206], [1.824, 1.649, 15.831], [2.963, 7.712, 13.334], [5.398, 0.345, 19.27], [7.33, 2.032, 17.264], [4.621, 8.97, 12.304], [10.176, 8.025, 14.099], [1.603, 8.742, 19.194], [7.995, 8.289, 15.003], [9.687, 1.433, 9.945], [7.203, 1.722, 19.383], [8.213, 3.338, 13.172], [4.397, 9.215, 20.382], [5.108, 1.69, 17.525], [2.099, 3.268, 13.77], [3.956, 7.655, 16.037], [3.849, 7.4, 10.746], [7.414, 2.249, 11.032]]}, "structure_after_r2SCAN": {"cell_angstrom": [10.5, 10.5, 29.0], "elements": "O Si O O O O Si O O O Si O O O Si O O Si O Si O Si O O O Si O Si Si O Si Si O O O O Si O O O O O Si O O O O O Si Si Si Si O O O O O O O O Si O O Si Si Si O O Si O Si O Hf O O O Hf Hf Hf O O O Hf Hf O O O Hf Hf O O Hf O O O O Hf O O Hf Hf Hf O O O O O O Hf O Hf O O O O O Hf O Hf Hf O Hf O Hf O O O O O O Hf O Hf O O O O O Hf Hf O O O O Lu Lu Lu O O Lu Lu La La O O O O O O O O Lu O O", "tags": "10101111011001011011101010001011110111000010000100101010010000010110110022222221112212211212111112211222112221112121212121212121221122121211121111111111111111111111", "positions_angstrom": [[5.961, 3.194, 17.127], [9.276, 6.598, 8.718], [1.439, -0.031, 10.44], [2.996, 5.014, 5.0], [5.478, 6.186, 13.385], [3.922, 2.437, 15.623], [7.805, 6.076, 11.447], [9.419, 8.504, 12.055], [1.563, 6.036, 6.731], [6.97, 7.541, 11.404], [0.433, 1.161, 10.886], [9.256, 2.443, 7.285], [2.486, 1.594, 8.725], [3.819, 0.786, 11.061], [8.118, 1.306, 7.174], [7.121, 4.612, 11.28], [5.621, 2.912, 12.667], [5.619, 5.34, 8.272], [9.724, 9.753, 14.663], [2.897, 0.395, 9.786], [3.565, 5.093, 14.855], [3.418, 9.474, 7.255], [1.447, 2.539, 10.862], [8.483, 7.932, 8.199], [3.613, 4.881, 12.06], [4.455, 5.193, 5.703], [5.246, 6.572, 5.341], [1.819, 4.564, 6.068], [4.616, 2.285, 17.083], [4.248, 5.209, 7.361], [2.342, 2.371, 15.251], [1.143, 4.0, 10.059], [8.444, 6.021, 12.928], [8.765, 6.246, 10.174], [0.328, 7.123, 8.664], [7.161, 9.66, 12.933], [7.08, 3.186, 12.076], [2.522, 4.829, 9.819], [0.644, 3.569, 8.572], [4.739, 2.2, 7.418], [10.146, 8.079, 6.29], [4.772, 8.794, 6.679], [7.92, 8.906, 11.7], [6.522, 4.073, 7.752], [7.016, 1.912, 6.14], [3.622, 9.763, 8.857], [6.17, 6.789, 7.799], [7.803, 9.9, 10.409], [5.922, 2.996, 6.661], [5.887, 7.631, 6.426], [8.052, 0.943, 9.997], [8.675, 8.676, 6.774], [10.344, 1.261, 12.37], [8.685, 10.321, 6.822], [0.205, 4.652, 11.176], [0.257, 4.085, 5.965], [2.465, 3.141, 6.589], [5.994, 6.211, 16.288], [2.119, 8.528, 7.108], [7.323, 1.287, 8.589], [10.026, 3.853, 7.418], [3.101, 0.407, 6.522], [5.366, 3.873, 5.401], [3.869, 5.768, 13.469], [0.922, 7.451, 7.17], [2.134, 8.972, 17.922], [1.201, 2.839, 19.216], [9.201, 5.213, 7.819], [3.714, 5.668, 10.554], [5.093, 5.22, 9.785], [3.167, 1.871, 7.27], [7.318, 8.254, 5.936], [9.881, 1.207, 22.332], [8.526, 8.211, 23.792], [3.276, 4.707, 23.802], [8.526, 4.707, 23.794], [9.894, 4.706, 22.325], [7.224, 2.955, 23.431], [9.894, 8.208, 22.323], [9.826, 4.712, 20.239], [0.247, 5.253, 17.556], [1.206, 8.916, 16.598], [1.979, 6.457, 23.432], [7.231, 6.458, 23.423], [10.402, 4.959, 14.498], [8.468, -0.529, 21.842], [6.076, 1.209, 23.86], [6.866, 9.185, 15.463], [10.512, 6.384, 19.296], [3.218, 2.95, 21.851], [8.025, 4.716, 15.917], [1.971, -0.541, 23.439], [3.511, 2.741, 18.214], [1.482, 3.358, 16.237], [7.186, 0.63, 15.216], [7.197, 4.174, 19.642], [7.219, 6.772, 20.079], [0.824, 1.207, 23.861], [5.747, 2.955, 22.047], [0.131, 0.124, 16.138], [2.604, 1.53, 19.687], [4.642, 4.708, 22.329], [0.498, 2.955, 22.049], [6.086, 4.712, 23.852], [9.374, 0.063, 17.701], [3.663, 8.394, 17.704], [3.23, 6.46, 21.848], [5.746, -0.539, 22.047], [4.629, 1.209, 22.338], [4.453, 1.099, 20.208], [2.013, 4.262, 18.062], [5.594, 6.098, 19.076], [6.087, 8.206, 23.853], [6.826, 9.423, 17.347], [5.756, 6.459, 22.035], [9.779, 2.006, 15.293], [7.224, -0.54, 23.43], [8.375, 6.296, 18.538], [4.641, 8.209, 22.331], [7.128, 5.923, 14.636], [3.267, 1.21, 23.82], [3.497, 6.807, 19.338], [8.468, 2.948, 21.843], [8.829, 3.015, 19.75], [0.834, 4.711, 23.856], [3.39, 5.7, 17.611], [3.275, 8.21, 23.803], [9.759, 1.176, 20.257], [0.498, -0.538, 22.048], [3.216, -0.529, 21.852], [6.9, 4.891, 17.76], [7.136, 8.679, 19.903], [1.973, 2.954, 23.438], [8.518, 1.209, 23.811], [8.733, 3.072, 17.739], [0.508, 6.458, 22.039], [2.137, -0.042, 18.589], [8.481, 6.46, 21.838], [8.76, -0.488, 19.618], [9.9, 3.908, 16.142], [9.718, 8.116, 20.139], [0.834, 8.205, 23.854], [1.901, 5.489, 19.691], [5.096, 8.64, 14.829], [10.518, 3.513, 12.957], [8.588, 0.897, 13.684], [3.648, 2.606, 12.195], [1.87, 0.867, 15.516], [3.087, 7.212, 13.529], [5.474, -0.564, 19.139], [7.382, 1.29, 17.235], [4.714, 8.568, 12.471], [10.219, 7.479, 13.901], [1.614, 7.829, 18.97], [8.085, 7.58, 15.008], [9.664, 1.219, 9.866], [7.303, 0.874, 19.343], [8.298, 3.104, 13.153], [4.496, 8.266, 20.256], [5.139, 0.824, 17.416], [2.116, 2.761, 13.673], [4.046, 6.956, 15.972], [3.757, 7.216, 10.831], [7.418, 1.895, 11.121]]}, "run_times": ["melt and quench of 2 cells with the learned potential PET-MAD, 64 runs (164 atoms): 2,063 to 4,478 s each on 4 vCPUs (AMD EPYC, Intel Xeon).", "r²SCAN relaxation, 128 runs (164 atoms): 134 to 1,118 s each on 16 vCPUs (AMD EPYC, Intel Xeon).", "HSE06 single point, 4 runs (164 atoms): 460 to 933 s each on 16 vCPUs (AMD EPYC, Intel Xeon)."]}